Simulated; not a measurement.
{"formula": "K2NaAlSb2", "space_group": "Ibam", "property": "electric field gradients and quadrupole couplings", "method": {"name": "r²SCAN+rVV10", "program": "dft", "known_error": "In our tests on 74 crystals, 83 quadrupole couplings of various elements lay typically 10% from the measured ones, and within 25% four times in five, though small ones can be far off."}, "notes": ["The gradients are for atoms at rest. Vzz is the tensor's principal value of largest size. A coupling is the size of eQVzz/h, for the isotope's tabulated quadrupole moment Q (Stone, IAEA, INDC(NDS)-0833, 2021).", "Spin–orbit coupling is left out, which can move the gradients at and beside Sb. In our tests it moved some heavy elements' by next to nothing, and Bi's in Bi₂Se₃ by over half.", "The remaining notes are on the crystal's structure and ground state.", "The gap in r²SCAN+rVV10 is typically 20 to 30% too narrow, by our tests."], "structure": {"cell": {"a": 7.031, "b": 15.71, "c": 6.923}, "sites": [["K", "8j", 0.2335, 0.1714, 0], ["Na", "4a", 0, 0, 0.25], ["Al", "4b", 0.5, 0, 0.25], ["Sb", "8j", 0.2067, 0.4006, 0]], "relaxed_in": "r²SCAN+rVV10", "starting_structure": "a calculated one from the Open Quantum Materials Database"}, "values": {"sites": {"K": {"Vzz_1e21_V_per_m2": -1.08, "asymmetry": 0.03, "isotope": "39K", "quadrupole_coupling_size_MHz": 1.58, "highest_NQR_line_MHz": 0.788}, "Na": {"Vzz_1e21_V_per_m2": 0.74, "asymmetry": 0.24, "isotope": "23Na", "quadrupole_coupling_size_MHz": 1.87, "highest_NQR_line_MHz": 0.943}, "Al": {"Vzz_1e21_V_per_m2": 0.32, "asymmetry": 0.64, "isotope": "27Al", "quadrupole_coupling_size_MHz": 1.14, "highest_NQR_line_MHz": 0.32}, "Sb": {"Vzz_1e21_V_per_m2": -15.7, "asymmetry": 0.12, "Vzz_axis": "at 87° to its shortest bond (to Al)", "isotope": "121Sb", "quadrupole_coupling_size_MHz": 207, "highest_NQR_line_MHz": 61.8}}}, "ground_state": {"method": "r²SCAN+rVV10", "program": "dft", "energy_above_hull_meV_per_atom": 0, "magnetic_order": "none"}, "notes_on_the_results": {"notes": ["Among the atoms of Sb, Vzz lies along 2 different directions.", "By Löwdin's projections, Sb's p orbital along the axis of Vzz holds 1.63 electrons, and the two across it 1.33 each on average. These counts move charge from anions to cations, so they compare only between sites with like neighbours, and to about 0.03 electron. In our tests such counts followed large changes of a gradient, but not always those of about 10%."]}, "run_times": {"this_property": ["r²SCAN+rVV10 single point with electric field gradients (12 atoms, 120 k-points): 44 s on 4 vCPUs (Intel Xeon).", "r²SCAN+rVV10 single point (12 atoms, 120 k-points): 59 s on 4 vCPUs (Intel Xeon).", "Together these used 6.9 vCPU-minutes."]}}